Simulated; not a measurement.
{"formula": "NbSe2Br2", "space_group": "C2/m", "property": "band gap under pressure", "method": {"name": "r²SCAN+rVV10, from cells of slightly less and more volume with the shape and atoms relaxed, at 0 K", "program": "dft", "known_error": "In our tests of r²SCAN on nine mostly stiff crystals without moments, the gap's dE/d ln V was on average 1.0 eV from the measured one and its dE/dP 7 meV per GPa, though a soft crystal's error per GPa can be many times that."}, "notes": ["Its molecules, chains or layers are only weakly bound to one another, so the modulus, and any slope per GPa, is rough."], "caution": "The crystal's structure or ground state is in some doubt; see the notes after the results.", "values": {"gap_slope_with_pressure_meV_per_GPa": -148, "gap_slope_with_log_volume_eV": 3.27, "least_direct_gap_slope_with_log_volume_eV": 2.8, "hydrostatic_bulk_modulus_GPa": 22.0}, "structure": {"cell": {"a": 6.666, "b": 11.697, "c": 7.106, "beta": 111.7}, "sites": [["Nb", "4g", 0, 0.1256, 0], ["Se", "4i", 0.1447, 0, 0.3309], ["Se", "4i", 0.3488, 0, 0.1341], ["Br", "8j", 0.2216, 0.2083, 0.7681]], "relaxed_in": "r²SCAN+rVV10", "starting_structure": "a measured one from the Crystallography Open Database"}, "ground_state": {"method": "r²SCAN+rVV10", "program": "dft", "energy_above_hull_meV_per_atom": 0, "band_gap_eV": 1.06, "magnetic_order": "none"}, "notes_on_the_results": {"notes": ["With 2% less and more volume (steps of 0.02 in ln V), and the shape and atoms relaxed, the pressure changes by +0.49 and −0.39 GPa, which is a bulk modulus of 22.0 GPa. Each 1% of volume changes a by 0.21%, b by 0.08% and c by 0.70%, and the angles too.", "The r²SCAN+rVV10 gap changes by −69 meV when squeezed and by +62 meV when stretched, so dE/d ln V is 3.27 eV and dE/dP is −148.4 meV per GPa.", "The least direct gap changes by −59 meV when squeezed and by +53 meV when stretched, so its dE/d ln V is 2.80 eV and its dE/dP is −127.1 meV per GPa.", "The remaining notes are on the crystal's structure and ground state.", "At its size, the gap in r²SCAN+rVV10 is typically 20 to 40% too narrow, by our tests, and can be under half the real one."]}, "run_times": {"this_property": ["r²SCAN+rVV10 relaxation in a fixed cell, 9 runs (10 atoms, 180 k-points): from 13 s (3 steps) to 21 s (5 steps) on 16 vCPUs (AMD EPYC), summing to 2.5 min.", "r²SCAN+rVV10 single point with band energies, 3 runs (10 atoms, 36 k-points): from 7 s (bands at 63 k-points) to 8 s (bands at 49 k-points) on 16 vCPUs (AMD EPYC), summing to 22 s.", "Together these used 46 vCPU-minutes."]}}